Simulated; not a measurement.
{"formula": "Tl3YPu2Te6", "space_group": "C2/m", "property": "band gap", "method": {"name": "HSE06, without phonons or spin–orbit coupling", "program": "dft", "known_error": "We have no test on such magnets, and in our tests on four magnetic dioxides of actinides HSE06 missed the measured gap by 0.3 eV on average."}, "notes": ["Whether the gap is direct is judged in the zone of the magnetic cell, which is twice as large as the crystal's primitive cell and folds its bands.", "Spin–orbit coupling, which is left out, splits a partly filled f shell, and may change this gap markedly.", "The remaining notes are on the crystal's structure and ground state.", "A partly filled 5f shell has several states in r²SCAN, and a calculation can end in one that is up to 0.1 eV per atom above the lowest, with another gap and another ranking of the magnetic orders.", "r²SCAN+rVV10 can choose the wrong magnetic order, or give one to a crystal that really has none."], "caution": "The crystal's structure or ground state is in some doubt; see the notes after the results.", "values": {"band_gap_eV": 1.27, "gap_type": "direct", "least_direct_gap_eV": 1.27, "band_gap_with_spin_orbit_eV": null}, "structure": {"cell": {"a": 7.739, "b": 13.554, "c": 8.443, "beta": 108.15}, "sites": [["Tl", "2a", 0, 0, 0], ["Tl", "4g", 0, 0.3314, 0], ["Y", "2d", 0, 0.5, 0.5], ["Pu", "4h", 0, 0.1663, 0.5], ["Te", "4i", 0.2444, 0, 0.7189], ["Te", "8j", 0.2365, 0.3361, 0.7171]], "relaxed_in": "r²SCAN+rVV10", "starting_structure": "a calculated one from the Alexandria database"}, "ground_state": {"method": "r²SCAN+rVV10", "program": "dft", "energy_above_hull_meV_per_atom": 0, "band_gap_eV": 0.53, "band_gap_with_spin_orbit_eV": 0.47, "magnetic_order": "antiferromagnetic"}, "notes_on_the_results": {"notes": ["HSE06 with spin–orbit coupling isn't set up here for magnets. The change that the coupling makes in r²SCAN+rVV10 would leave a gap of 1.21 eV, but what it does to this partly filled shell there needn't hold in HSE06.", "The remaining notes are on the crystal's structure and ground state.", "The ground state's moments on plutonium are the spins alone, without the orbital moments that spin–orbit coupling brings. The real moments on plutonium, and their order, may be quite different, or they may vanish.", "The ground state's band edges weren't searched for again with spin–orbit coupling, so its gap with that may be too wide."]}, "run_times": {"this_property": ["HSE06 single point with band energies, 2 runs (24 atoms, 8 k-points, bands at 2 k-points, spin-polarised): 31 to 47 min each on 32 vCPUs (Intel Xeon).", "PBEsol+U single point, 2 runs (24 atoms, 4 k-points, spin-polarised): 49 to 96 s each on 4 vCPUs (Intel Xeon).", "PBEsol+U search for the lowest filling of the orbitals (24 atoms, 4 k-points, spin-polarised, light settings): 6.8 min on 16 vCPUs (Intel Xeon).", "Together these used 44 vCPU-hours."]}}